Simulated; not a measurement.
{"formula": "AgSe2O5", "space_group": "C2/c", "property": "refractive index and optical absorption", "method": {"name": "r²SCAN+rVV10 by independent particles, moved to HSE06's gap, without excitons, local fields, phonons or spin–orbit coupling", "program": "dft", "known_error": "We have no test on magnets, and in our tests on 54 other crystals with direct gaps over 1.2 eV, it missed the refractive index measured below the gap by 3% on average."}, "notes": ["The onsets share the error of HSE06's gap. We have no test on such magnets, and in our tests on 44 magnetic insulators of 3d metals HSE06 missed the measured gap by 0.7 eV on average.", "The remaining notes are on the crystal's structure and ground state.", "Without a U, the gap in r²SCAN+rVV10 of a compound with moments on an open d shell can be several times too narrow.", "r²SCAN+rVV10 can choose the wrong magnetic order, or give one to a crystal that really has none."], "caution": "Some of these results are doubtful; see the notes after them.", "structure": {"cell": {"a": 12.396, "b": 5.534, "c": 7.42, "beta": 110.56}, "sites": [["Ag", "4a", 0, 0, 0], ["Se", "8f", 0.1418, 0.4314, 0.3307], ["O", "4e", 0, 0.5765, 0.25], ["O", "8f", 0.1333, 0.2492, 0.1468], ["O", "8f", 0.1325, 0.2451, 0.5038]], "relaxed_in": "r²SCAN+rVV10", "starting_structure": "a guess, made by putting other elements into another crystal's structure, and relaxing or resizing it with learned potentials"}, "values": {"refractive_index_at_long_wavelengths": 2.34, "electronic_permittivity": 5.5, "refractive_index_at_589_nm": 1.85, "refractive_index_at_589_nm_by_polarisation": {"along c": 1.28, "perpendicular to the bc plane": 2.06, "along b": 2.22}, "birefringence_at_long_wavelengths": 0.505, "birefringence_at_589_nm": 0.935, "abbe_number": null, "onset_of_direct_absorption_at_1_per_μm_eV": 1.71, "onset_above_band_gap_eV": 0.03, "onset_of_direct_absorption_at_10_per_μm_eV": 1.87, "direct_absorption_at_589_nm_per_μm": 32, "efficiency_of_an_ideal_solar_cell_0.5_μm_thick_by_direct_absorption_percent": 23.4}, "ground_state": {"method": "r²SCAN+rVV10", "program": "dft", "energy_above_hull_meV_per_atom": 6, "magnetic_order": "antiferromagnetic"}, "notes_on_the_results": {"notes": ["Every transition is moved up by 1.23 eV, which makes the least direct gap 1.68 eV, as in HSE06. That is also its band gap.", "The transition across r²SCAN+rVV10's least direct gap is weak: its Kane energy 2|p|²/m is 0.03 eV, as a mean over polarisations. No transition at that point up to 3.0 eV higher has a mean Kane energy of 1 eV.", "Some polarisation reaches 1 per μm at 1.68 eV, and at 1.83 eV all of them do, a spread of 0.15 eV. The first polarisation lies along b and the last nearly perpendicular to the ab plane, 90° apart.", "Up to 9 eV, the mean ε₂, smoothed, has peaks of 11 at 2.0 eV, 4.6 at 3.6 eV, 2.4 at 4.4 eV and 3.2 at 6.3 eV.", "Light of 589 nm lies above the direct gap, so the index there is the real part of a complex one, which we haven't tested and which can change fast with the wavelength. The mean index doesn't rise from 656 nm to 486, where it is 4.45 and 1.48, so it has no Abbe number.", "The mean indices, the absorption, its onsets and the efficiency are from n and k averaged over the three principal polarisations, whose permittivities are the eigenvalues of the complex tensor. The electronic permittivity is the mean of those eigenvalues in the static limit, and so needn't be the mean index squared. At 589 nm the three polarisations have indices of 1.28, 2.05 and 2.22, and coefficients 4πk/λ of 80, 6.0 and 9.2 per μm. The onsets that are given for single polarisations are for linear ones, which needn't be these. Where the polarisations differ much, a real film or powder can be far from their mean, depending on its grains' size and orientation. For the first polarisation, ε₁ is negative, and a flat face would reflect 74% of the light, so the coefficient says how fast light dies away inside the crystal, and not how much of a beam is absorbed. Strong transitions at lower photon energies push at least one polarisation's ε₁ near or below zero there. Local fields and those transitions' lifetimes would move and weaken that resonance, so the values at this wavelength are only rough.", "Sunlight (AM1.5G) offers 23.0 mA/cm² above the band gap of 1.68 eV, of which a film 500 nm thick on a mirror, with no reflection at its front, absorbs 18.5. With only the radiative loss of a perfect absorber with that gap, a film's efficiency would be 23.4%. That is as uncertain as the absorption near the edge.", "At photon energies where a polarisation has a negative ε₁ and an ε₂ under 0.05, it reflects light and hardly absorbs it, so its k counts as zero in the absorption, the onsets and the efficiency.", "The shift exceeds the gap that it corrects, so the strength of the absorption near the edge is uncertain. Where that absorption is strong, the index is uncertain too, even at long wavelengths. In a magnet one shift for all transitions is crude, and those within an ion's own shell, which colour many such crystals, are missing. Local fields would lower the index and the absorption most for light polarised perpendicular to its chains."]}, "run_times": {"this_property": ["HSE06 single point with band energies (32 atoms, 18 k-points, bands at 8 k-points, spin-polarised): 90 s on 32 vCPUs (AMD EPYC).", "r²SCAN+rVV10 single point with independent-particle optics, 2 runs (32 atoms, 105 k-points, spin-polarised): 59 s (1 k-point for the optics, 37 empty bands) and 35 min (100 empty bands) on 16 vCPUs (AMD EPYC).", "Together these used 10 vCPU-hours."]}}